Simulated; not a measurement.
{"formula": "KMgP3O9", "space_group": "P-6c2", "property": "point defect", "of": {"defect": "Li on Mg's site"}, "method": {"name": "r²SCAN supercell at one k-point, searched from several starting structures in PBEsol, corrected for its size, and set against HSE06's band edges", "program": "VASP 6.6.1, with our DFT code for the band edges and the permittivity, and pydefect 0.10.1 for the correction", "known_error": "Twenty-four acceptors' levels were 0.26 eV from measured ones on average, and mostly too deep, and localised holes were up to 0.8 eV too deep; formation energies were 0.5 eV off for Schottky and Frenkel pairs, nearly all in halides, and a like calculation of neutral oxygen vacancies was 0.8 eV off."}, "notes": ["Charges from +1 to −1 were calculated, in a supercell of 84 atoms whose images lie 9.8 Å apart. There, at one mean-value k-point, away from Γ, VASP relaxed nine defect structures with PBEsol, and then, with r²SCAN, the best at each charge that the defect held. A relaxation stops, often at its first step in the second functional, once it is predicted to gain under 4 meV more in the first or 8 meV in the second, and that gain is counted. One that runs out of steps may have up to 50 meV left. The size correction (after Kumagai and Oba) uses a static permittivity of 4.9 to 5.3 by axis.", "The remaining notes are on the crystal's structure and ground state.", "A real form can lie above another if it is made at high pressure or temperature. DFT can also misrank two forms, as r²SCAN puts rutile above anatase, and hcp Co above bcc.", "The gap in r²SCAN is typically 20 to 30% too narrow, by our tests."], "caution": "Some of these results are doubtful; see the notes after them.", "values": {"host_band_gap_eV": 7.01, "stable_charges": [0, -1], "further_charges_may_be_stable": true, "transition_levels": [{"charges": "0/-1", "above_valence_band_eV": 1.86, "below_conduction_band_eV": 5.15, "kind": "hole localised at the defect"}], "formation_energy_with_fermi_level_at_valence_band_top_eV": {"0": 1.35, "-1": 3.21}, "formation_energy_with_fermi_level_in_mid_gap_eV": -0.3, "growth_for_these_energies": {"favours_the_defect": "most", "chemical_potentials_from_elements_at_0_K_eV": {"Li": -4.31, "Mg": -7.4}, "in_equilibrium_with": ["O₂ gas at 1000 K and 1 bar", "solid K₂P₄O₁₁ from our own calculations", "solid MgP₄O₁₁ from the Materials Project", "solid KLiP₂O₆ from the Materials Project"]}, "unpaired_electrons": {"0": 1, "-1": 0}, "capture_of_a_carrier": {"charge_before": 0, "captures": "electron", "zero_phonon_line_eV": 5.15, "relaxation_energy_eV": 1.41, "mean_phonon_energy_meV": 94, "huang_rhys_factor": 15.0, "classical_barrier_to_nonradiative_capture_eV": 2.48, "emission_peak_if_radiative_eV": 3.74, "emission_width_at_300_K_eV": 0.88}}, "structure": {"cell": {"a": 6.623, "c": 9.822}, "sites": [["K", "2a", 0, 0, 0], ["Mg", "2c", "1/3", "2/3", 0], ["P", "6k", 0.4416, 0.049, 0.25], ["O", "6k", 0.4275, 0.2839, 0.25], ["O", "12l", 0.0741, 0.4115, 0.12]], "relaxed_in": "r²SCAN", "starting_structure": "a measured one from the Crystallography Open Database"}, "ground_state": {"method": "r²SCAN", "program": "our DFT code", "energy_above_hull_meV_per_atom": 6, "magnetic_order": "none"}, "notes_on_the_results": {"notes": ["Aligned by the mean electrostatic potential, HSE06's valence-band top lies 0.86 eV below r²SCAN's, and its conduction-band bottom 0.36 eV above r²SCAN's, whose gap is 5.80 eV with the supercell's settings. Unless it is said below, a deep level stays put while those edges move, so its depth changes by that edge's shift.", "At the level (0/−1) the hole is localised on a single O (one with 1 K, 1 Li and 1 P neighbours). Its energy is taken from the orbital that it empties, in the distorted cell with that orbital filled, since r²SCAN would spread it out, and moves with the valence-band top from r²SCAN to HSE06. It isn't known whether the defect can turn positive, since no starting structure put a second hole into the first one's distortion.", "At a charge of −1, it has 6 O at 2.11 Å, where Mg had 6 O at 2.07 Å. At a charge of 0 the defect has the localised hole. 67% of its orbital is on one O, with 24% on another O nearby. The first O's bond to P, of 1.47 Å, lengthens by 0.06 Å, its bond to Li, of 2.12 Å, lengthens by 0.22 Å, and its bond to K, of 2.70 Å, lengthens by 0.18 Å.", "At a charge of 0 the defect can capture an electron from the conduction-band bottom, which frees 5.15 eV. The atoms then move, by 1.9 amu^½ Å in mass-weighted distance, and give 1.41 eV to phonons, so the emission peaks at 3.74 eV. Of that relaxation, 0.43 eV is the correction for the cell's size, mostly for the ions' polarisation beyond it. The motion and its forces are only those within the cell. By the forces that set off that motion, the phonons' mean energy is 94 meV, and so the Huang–Rhys factor is 15. That makes the band 0.86 eV wide at half its height in the cold, and 0.88 eV at 300 K. The two states' parabolas cross 2.5 eV up, which is the classical barrier to capture without light. Any error in HSE06's gap passes into these energies. Stiff modes rule the phonons' mean energy, so the Huang–Rhys factor is a lower bound. The electron is taken from its band's edge, though by this method it first traps itself in this crystal, by 1.30 eV, which would lower the zero-phonon line by as much. In our tests in GaN, this method's emission peaks were 0.15 to 0.9 eV too low.", "By this method a hole also traps itself in the perfect crystal, by 0.82 eV, so no more than the rest of its depth binds it to the defect.", "O₂ is taken as no richer than at 1000 K and 1 bar, and all else is at 0 K. With the Fermi level less than 3.80 eV below the conduction-band bottom its energy is below zero, so it would form until it had pushed the Fermi level back.", "Only the nearest neighbours are listed, so longer bonds may be left out. HSE06 often makes so wide a gap too narrow, by a few tenths of an eV or, in the widest, by over 2 eV, so levels may lie further from one edge or both than is given, and one just inside the true gap may be missed. The edges' error also passes into the formation energies of charged states, and of those with a shallow or localised carrier.", "The remaining notes are on the crystal's structure and ground state.", "The crystal lies 6 meV per atom above another structure of this formula, one from our own calculations in space group R3."]}, "run_times": {"this_property": ["Our DFT code, r²SCAN single point (28 atoms, 48 k-points): 18 s on 4 vCPUs (AMD EPYC).", "Our DFT code, HSE06 single point with band energies (28 atoms, 18 k-points, bands at 1 k-point): 48 s on 16 vCPUs (AMD EPYC).", "Our DFT code, r²SCAN single point with band energies (28 atoms, 75 k-points, bands at 4 k-points): 18 s on 4 vCPUs (AMD EPYC).", "Our DFT code, r²SCAN DFPT Γ-point phonons, permittivity and Born charges with their ground state (28 atoms, 48 k-points, further k-points of its own for the field's response): 70 s on 16 vCPUs (AMD EPYC).", "pydefect, finite-size charge corrections, 14 runs: 2 s each on 4 vCPUs, summing to 28 s.", "Its runs, timed or not, include those on the perfect crystal, and any on an element, but not those behind its hull of competing phases."]}}